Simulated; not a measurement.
{"step": "Al(iPr-amd)(C2H5)* → Al(iPr-amd)* + C2H5*", "abbreviations": {"iPr-amd": "N,N'-diisopropylacetamidinate, C8H17N2"}, "face": "η₂-CuAl(001)", "about": "Part of a network of reactions for the thermal atomic layer deposition of CuAl on itself. The slab was cut from the crystal at rev-vdW-DF2's lattice (a = 12.064, b = 4.085, c = 6.914 Å), and is 11.3 Å thick, with its lowest 70% of atoms held and Al and Cu outermost. That cell is monoclinic, with β = 124.9°. In rev-vdW-DF2 it had the lowest surface energy of 43 endings of 6 low-index faces that aren't polar, each in its smallest cell, at chemical potentials midway between those of the film's equilibria with its two neighbouring solids. In rev-vdW-DF2's tests of this slab with Cl, CO and an adatom, a finer k-mesh than the energies' moved an energy of adsorption by up to 0.02 eV (1.6%), a wider cell (where the site was the same) by 0.01 eV (1.1%), and more held layers by 0.05 eV (3.6%), where the percentages are of those energies' mean size. The film is taken to be this form of the crystal, though it may grow in another, or be amorphous.", "method": "Plane-wave PAW DFT in our DFT code. rev-vdW-DF2 made the structures and vibrations, from starts that learned potentials proposed, and r²SCAN+rVV10, optB88-vdW and RPBE are single points on those structures. optB88-vdW is close kin to rev-vdW-DF2, so their agreement shows little, and RPBE has no dispersion, so it binds large fragments too weakly. A star marks what is adsorbed. Each fragment is alone in its cell on a clean face, where a film that grows is crowded and rough. Energies are electronic, with no zero-point energy unless they say so. The slab is Al72Cu66, with its lowest 96 atoms held, in a cell of 1.48 nm² by 30 Å, with a dipole correction. Its k-mesh is 2×2 shifted for structures and 3×3 shifted for energies, which are extrapolated from a Gaussian smearing of 0.2 eV. Each energy had a search for lower electronic states. rev-vdW-DF2's also tested for a magnet, and the other methods have spin only where it found one. Wavenumbers are with the slab held still, so by the reduced mass the stretch of a bond to one of its atoms is too low, by up to about half where that atom is much the lighter. Reactants and products are each at their lowest found, and apart, from runs that aren't among those timed here. Atoms count as bonded within 1.22 times the sum of their covalent radii plus 0.1 Å, and hollows of different stacking aren't told apart.", "search": "The learned potential PET-MAD began 18 scans and 40 guesses with the bonds half made, and refined the lowest, which it also tried at 24 other places. Another learned potential climbed from 32 copies of the lowest tops. DFT tried 5 of the lowest paths, and a lower one may exist. Moves between sites and conformers are taken to be faster than the step. One calculator jumped between all these structures, which is the likely cause of any warning on its trajectory's energy.", "known_errors": ["Against 15 barriers of small molecules on Ru, Rh, Ir and NiAl, derived from measurements (three are those of functionals that match molecular beams, one of them RPBE), the mean absolute error was 0.41 eV (46% of the mean size) in rev-vdW-DF2, 0.50 (55%) in r²SCAN+rVV10, 0.35 (39%) in optB88-vdW and 0.16 (18%) in RPBE. On average rev-vdW-DF2 put the 7 from the gas 0.56 eV (77%) too low, the 5 splittings on the surface 0.29 eV (31%) too low and the 3 recombinations 0.28 eV (22%) too high. In rev-vdW-DF2, 29 differences between them of over 0.2 eV (0.87 on average) were 58% off, and 86% had the right sign. So rev-vdW-DF2 missed our pass mark (0.2 eV and 25%, with differences under 50% off and 85% right in sign). RPBE met it. Trends between faces are barely tested. No measured case had a halogen, a precursor or a large ligand, or was on Mo or a silicide.", "In all 26 whole reactions that were checked against tabulated enthalpies (of metal halides, carbonyls and RuO₄), all four methods put the way from the gaseous precursor to the film too far uphill, by a mean 1.6 to 1.9 eV a molecule (47% to 57% of the mean size). Their spread doesn't show this error, and how it's shared among the steps is unknown.", "A random 162 steps were searched again on PET-MAD alone, about three times as hard and from another seed. In rev-vdW-DF2 its top was over 0.1 eV lower (about 14% of a typical barrier) in 24, and that much higher in 11. Only 10 of the lower ones were converged saddles that lead to the products, and those were at most 0.5 eV lower.", "As a test of the program alone, VASP made r²SCAN+rVV10 single points on the same structures for 1099 steps of smaller fragments without spin. Its barriers differed from our DFT code's by a mean 0.004 eV (0.6% of their mean size), and by at most 0.03."], "outcome": "The top is a saddle that was converged on DFT's forces, with a negative curvature along its mode. DFT relaxations from its two sides gave the structures before and after it. Those could stop at 0.05 eV/Å, so either may be a shelf and no true minimum.", "top_above_the_reactants_eV": {"rev-vdW-DF2": 1.1, "r²SCAN+rVV10": 1.14, "optB88-vdW": 1.15, "RPBE": 0.28, "range": "0.87 eV, 95% of their mean size (0.05 eV without RPBE)"}, "reaction_energy_eV": {"rev-vdW-DF2": 0.62, "r²SCAN+rVV10": 0.79, "optB88-vdW": 0.67, "RPBE": 0.13, "range": "0.66 eV, 119% of their mean size (0.17 eV without RPBE)", "signs": "agree"}, "rates": {"about": "By transition-state theory, at kT/h over the highest in free energy of the top and the two sides, with no tunnelling, diffusion or count of equivalent paths. Where two fragments meet, a constant is per site, and is to be multiplied by both coverages. The adsorbate's atoms vibrate harmonically on a rigid slab, with imaginary modes and those under 50 cm⁻¹ raised to that, which understates the entropy of what is loosely bound.", "°C": [200, 300, 400], "forward": {"rev-vdW-DF2_zero_point_change_to_the_top_eV": -0.03, "rev-vdW-DF2_prefactor_over_the_top_at_300_°C_per_s": "8.0e+15", "log10_rate_constant_per_s": {"rev-vdW-DF2": [4.5, 6.6, 8.0], "r²SCAN+rVV10": [4.0, 6.2, 7.7], "optB88-vdW": [3.9, 6.1, 7.7], "RPBE": [13.0, 13.1, 13.1], "range": [9.1, 7.0, 5.4], "range_without_RPBE": [0.6, 0.5, 0.3]}}, "backward": {"rev-vdW-DF2_zero_point_change_to_the_top_eV": -0.01, "rev-vdW-DF2_prefactor_over_the_top_at_300_°C_per_s": "3.3e+13", "log10_rate_constant_per_s": {"rev-vdW-DF2": [8.5, 9.4, 10.0], "r²SCAN+rVV10": [9.8, 10.5, 10.9], "optB88-vdW": [8.5, 9.4, 10.1], "RPBE": [11.8, 11.6, 11.5], "range": [3.3, 2.2, 1.5], "range_without_RPBE": [1.3, 1.1, 0.9]}}}, "in_rev-vdW-DF2": {"apart": {"Al(iPr-amd)(C2H5)*": "Al to 2 Al and 1 Cu; C to 1 Al; N to 1 Al (×2)", "Al(iPr-amd)*": "Al to 3 Al and 2 Cu; N to 1 Al", "C2H5*": "C to 1 Al"}, "along_the_path": {"before": {"eV_against_the_top_on_the_structures_mesh": -0.21, "parting_Al1–C2_Å": 2.1, "bonded": "Al to 1 Al and 1 Cu; C to 1 Al"}, "top": {"eV_against_the_top_on_the_structures_mesh": 0.0, "parting_Al1–C2_Å": 2.89, "bonded": "Al to 1 Al and 1 Cu; C to 1 Al"}, "after": {"eV_against_the_top_on_the_structures_mesh": -0.23, "parting_Al1–C2_Å": 3.97, "bonded": "Al to 1 Al and 1 Cu; C to 1 Al"}}, "at_the_top": {"bonds_to_the_slab_Å": {"Al1–Cu(s)": [2.26], "Al1–Al(s)": [3.08], "C2–Al(s)": [2.06]}, "own_bonds_Å": {"C2–C5": 1.53, "Al1–C13": 2.36, "C9–C13": 1.5, "Al1–N14": 1.94, "C13–N14": 1.34, "N14–C15": 1.46, "C15–C17": 1.53, "C15–C21": 1.53, "Al1–N25": 1.93, "C13–N25": 1.34, "N25–C26": 1.46, "C26–C28": 1.53, "C26–C32": 1.53}, "bader_charge_e": 0.15, "bader_charges_e": {"Al1": 1.85, "C2": -0.62, "C5": 0.03, "C9": 0.02, "C13": 0.98, "N14": -1.36, "C15": 0.39, "C17": 0.02, "C21": 0.01, "N25": -1.38, "C26": 0.39, "C28": 0.02, "C32": 0.01}, "work_function_eV": {"clean": 4.1, "with_it": 2.82}, "d_band_centre_of_the_bonded_atoms_when_clean_eV": -3.42, "largest_move_of_a_slab_atom_Å": 0.55, "wavenumbers_cm-1": "55i 30 36 41 52 56 66 70 87 91 94 100 111 123 162 177 207 216 220 229 229 262 264 273 286 383 399 407 426 439 452 514 530 559 560 612 811 819 868 886 896 899 909 920 925 932 975 1008 1012 1060 1105 1113 1129 1151 1157 1164 1233 1239 1292 1295 1318 1330 1344 1347 1348 1349 1349 1365 1368 1408 1417 1423 1425 1426 1428 1430 1432 1439 1440 1446 1449 1471 1485 2814 2881 2890 2914 2918 2919 2922 2923 2927 2934 2963 2966 2984 2987 2990 2993 3003 3009 3012 3015 3018 3063", "structure_Å": "Al1 0.00 0.00 2.17; C2 1.30 2.58 2.32; H3 0.83 1.87 3.05; H4 2.38 2.34 2.39; C5 1.03 3.98 2.88; H6 1.35 4.10 3.93; H7 -0.05 4.23 2.82; H8 1.56 4.75 2.29; C9 -0.39 -0.84 5.91; H10 -0.65 0.04 6.51; H11 -1.22 -1.56 5.99; H12 0.51 -1.31 6.32; C13 -0.19 -0.45 4.47; N14 0.90 -0.69 3.74; C15 2.08 -1.45 4.16; H16 2.25 -1.27 5.24; C17 3.30 -0.93 3.41; H18 4.21 -1.47 3.71; H19 3.45 0.15 3.58; H20 3.18 -1.08 2.32; C21 1.88 -2.95 3.94; H22 1.00 -3.33 4.50; H23 1.71 -3.16 2.87; H24 2.76 -3.52 4.27; N25 -1.11 0.19 3.74; C26 -2.43 0.63 4.18; H27 -2.54 0.39 5.25; C28 -2.54 2.15 4.02; H29 -3.53 2.51 4.35; H30 -1.76 2.67 4.60; H31 -2.41 2.43 2.96; C32 -3.52 -0.10 3.40; H33 -4.52 0.22 3.73; H34 -3.44 0.13 2.33; H35 -3.44 -1.19 3.52; Al(s) 0.78 2.36 0.35; Cu(s) -0.05 -0.09 -0.08"}}, "notes": ["Whatever has over nine atoms other than H is in a wider cell than the rest. Each energy is taken against its own cell's clean slab."], "run_times": ["a search for a fragment's poses with the learned potential PET-MAD (173 atoms): 2,474 s on 16 vCPUs (AMD EPYC).", "a search for a step's saddles with the learned potential PET-MAD (173 atoms): 4,195 s on 16 vCPUs (Intel Xeon).", "rev-vdW-DF2 search for a saddle and its ends in our DFT code, with the learned potential PET-MAD choosing the steps, 2 runs (173 atoms): 2,416 to 9,096 s each on 16 vCPUs (Intel Xeon).", "rev-vdW-DF2 relaxation of a slab in our DFT code (138 atoms): 83 s on 16 vCPUs (AMD EPYC).", "rev-vdW-DF2 single point on a slab in our DFT code, with a search for lower electronic states, 2 runs (138 atoms): 58 to 892 s each on 16 vCPUs (AMD EPYC, Intel Xeon).", "r²SCAN+rVV10 single point on a slab in our DFT code, with a search for lower electronic states, 2 runs (138 to 173 atoms): 311 to 747 s each on 16 vCPUs (AMD EPYC, Intel Xeon).", "optB88-vdW single point on a slab in our DFT code, with a search for lower electronic states, 2 runs (138 to 173 atoms): 98 to 238 s each on 16 vCPUs (AMD EPYC, Intel Xeon).", "RPBE single point on a slab in our DFT code, with a search for lower electronic states, 2 runs (138 to 173 atoms): 125 to 166 s each on 16 vCPUs (Intel Xeon).", "searches for saddles and their ends with a learned potential, and not DFT (173 atoms): 37 s on one shared H100.", "a run of our DFT code that needed more memory (173 atoms): 917 s on 16 vCPUs (AMD EPYC).", "rev-vdW-DF2 single point on a slab in our DFT code, with a search for lower electronic states (173 atoms): 321 s on 32 vCPUs (AMD EPYC).", "rev-vdW-DF2 force constants of an adsorbate by finite differences in our DFT code, 6 runs (173 atoms): 1,061 to 4,558 s each on 16 vCPUs (AMD EPYC, Intel Xeon)."]}